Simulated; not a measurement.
{"material": "amorphous SiO₂/largely crystalline HfO₂ with an oxide layer of 75% Ce and 25% Al", "family": "dipole layers between amorphous silica and largely crystalline hafnia", "design": {"dopant": "Al", "codopant": "Ce", "share": 75}, "added_cations_1e14_per_cm2": {"Al": 1.81, "Ce": 5.44}, "method": "Learned potentials made this structure. NEP89 quenched the two films, and PET-MAD relaxed them, and then, with every mass set to 25 u, melted the middle of the stack at 5000 K, held it at 3200 K for 4.5 ps, cooled it to 1400 K in 9 ps and then to 100 K, and relaxed it. r²SCAN at 500 eV (PAW, Γ point, dipole correction) then relaxed it for up to 12 steps, towards 0.12 eV/Å. Atoms tagged 0 stayed where the potentials put them, and those tagged 2 moved as one body. The undoped stacks' and crystalline oxides' values were calculated beforehand in the DFT code, with the same PAW files. A threshold shift is the vacuum step of a blank, which is the same stack with a layer of HfO₂, less this stack's.", "check_against_measurements": "This method missed its check: for six elements, differences between mean shifts were 0.32 V off, where 0.25 was allowed and predicting no change gives 0.44. That supports a large change's direction, and not its size. The other quantities are unchecked. Measured with Al alone, in other stacks: +40 mV for each 10¹⁴/cm² (Suarez-Segovia et al., IEEE Electron Device Letters), and +0.12 V for 0.56 nm of its oxide (Zheng et al., IEEE Transactions on Electron Devices, 2022). No measured shift was compared for Ce.", "limits": "There is no silicon channel, gate metal or fixed charge, and the layer was put at the interface by hand. The potentials have no explicit long-range electrostatics. PET-MAD's energies favour large dipoles more than r²SCAN's do, so it probably exaggerates differences between layers. The slab's free faces can set its gap. The melt's height is fixed by an assumed volume for each oxide, which the added thickness mostly repeats.", "note": "This is one small glass. Its step scatters from glass to glass by 0.6 to 1.2 V, depending on the layer, so only the mean of many is a prediction. A state's shares are as the DFT code divides it among the atoms, and another division would give other shares.", "zero_of_the_shifts": "The blank only adds HfO₂ to HfO₂, which should shift nothing, yet its vacuum step lies 0.26 ± 0.05 V from that of the stack with no layer, for an unknown cause. So the zero of these shifts is unsure by about that much, and those from the blank were mostly more negative than the measured ones.", "threshold_shift_of_all_cells_V": {"mean": -0.369, "standard_error": 0.062, "cells": 121, "mean_from_the_stack_with_no_layer": -0.102}, "r2SCAN": {"vacuum_step_hafnia_less_silica_eV": -1.226, "slab_gap_eV": 1.655, "highest_filled_state_shares": {"Si": 0.0, "O": 0.95, "Hf": 0.04, "Ce": 0.01, "Al": 0.0}, "lowest_empty_state_shares": {"Si": 0.0, "O": 0.04, "Hf": 0.0, "Ce": 0.95, "Al": 0.0}, "threshold_shift_V": -0.318, "largest_force_left_eV_per_angstrom": 0.095, "dopants": {"Al": {"effective_coordination_number": 3.98, "oxygen_bond_angstrom": 1.774, "share_of_its_oxygens_on_Si": 0.12, "share_of_its_oxygens_on_Hf": 0.5}, "Ce": {"effective_coordination_number": 5.09, "oxygen_bond_angstrom": 2.238, "share_of_its_oxygens_on_Si": 0.4, "share_of_its_oxygens_on_Hf": 0.4}}, "Si_O_Si_bridges": 43, "oxygens_on_one_Si": 10, "O_O_bonds": 0}, "structure_from_the_learned_potentials": {"cell_angstrom": [10.5, 10.5, 29.0], "elements": "Si O Si Si Si O O O O Si O O Si O O O O O Si O O Si O O Si Si O Si O Si O O O O Si O O Si O Si O O O Si Si O Si Si Si O Si O O O Si O O O O O O O O Si O O O O O Si O O Hf O Hf O O O O O O Hf O O O Hf Hf O Hf O O Hf Hf Hf O O Hf O Hf O O Hf Hf Hf O Hf O O O Hf O O Hf Hf Hf O O O O O O Hf O O Hf O O O O O O O O O O Hf O O Hf Hf O O O O Ce Ce O O O O Ce Ce O O Ce Al Ce O O Al O O O O O O O", "tags": "00001001110001000001110011011001110110111000011011000011100110111100100022121212221221212222211121112112212222112212212112211122222111111211111111111111111111111111111", "positions_angstrom": [[8.664, 9.329, 6.252], [10.185, 8.838, 6.191], [7.684, 6.596, 6.105], [7.259, 2.282, 8.53], [7.197, 3.41, 13.453], [2.057, 10.131, 6.173], [5.978, 1.662, 7.737], [2.561, 5.787, 11.418], [4.178, 7.859, 12.001], [2.792, 2.37, 9.092], [9.453, 3.037, 5.258], [3.985, 9.291, 7.648], [4.941, 5.082, 6.278], [1.034, 0.039, 9.983], [10.035, 4.465, 7.507], [1.264, 8.725, 8.236], [8.048, 9.364, 7.772], [1.68, 3.224, 8.304], [7.469, 8.053, 8.571], [3.903, 0.065, 12.355], [3.626, 7.272, 9.446], [2.835, 0.538, 13.471], [6.226, 5.941, 5.762], [8.746, 0.332, 5.641], [5.27, 4.39, 9.243], [3.099, 7.234, 10.966], [8.416, 2.32, 7.415], [8.601, 1.56, 11.265], [4.164, 3.166, 9.353], [5.539, 1.998, 6.191], [4.389, 0.881, 5.921], [0.028, 6.069, 12.298], [10.008, 8.431, 10.477], [7.801, 1.527, 9.846], [3.386, 0.126, 6.962], [2.329, 2.077, 10.648], [0.579, 4.868, 9.996], [2.026, 5.938, 6.125], [8.061, 2.708, 12.247], [4.731, 9.376, 11.717], [6.754, 3.751, 9.008], [6.88, 1.986, 5.268], [7.811, 8.13, 5.503], [4.512, 8.522, 8.949], [0.859, 4.606, 8.421], [10.182, 1.906, 11.118], [1.087, 1.127, 11.162], [1.22, 8.806, 6.615], [1.033, 5.077, 11.561], [5.128, 5.023, 10.712], [9.922, 4.499, 5.878], [8.8, 5.603, 5.482], [1.813, 5.718, 7.726], [5.887, 7.891, 8.43], [7.668, 9.111, 11.58], [1.369, 0.437, 12.638], [3.654, 7.771, 17.751], [4.932, 5.23, 7.881], [3.539, 5.602, 5.659], [1.868, 8.291, 10.956], [3.063, 10.143, 14.781], [0.9, 5.006, 5.362], [4.679, 9.614, 10.118], [0.842, 8.947, 9.801], [7.52, 8.463, 10.122], [7.169, 5.054, 13.544], [4.967, 3.49, 5.967], [1.839, 7.519, 5.872], [8.221, 7.985, 12.57], [8.409, 1.913, 5.844], [7.998, 6.759, 7.719], [3.024, 1.074, 8.206], [6.152, 5.311, 22.216], [7.264, 3.561, 21.926], [4.548, 0.052, 19.617], [9.985, 0.059, 21.728], [8.586, 1.883, 19.876], [7.594, 1.812, 23.74], [0.623, 1.801, 20.016], [4.785, 1.808, 23.692], [9.984, 3.554, 21.724], [3.488, 0.058, 23.315], [5.896, 3.368, 18.139], [2.015, 0.058, 21.923], [7.265, 0.063, 21.926], [2.016, 8.86, 18.583], [0.9, 1.808, 22.205], [3.363, 8.828, 20.044], [0.902, 8.808, 22.208], [2.343, 8.809, 23.738], [2.343, 1.811, 23.731], [8.74, 3.558, 23.313], [0.902, 5.307, 22.206], [9.718, 3.609, 19.563], [3.222, 10.457, 17.938], [4.534, 7.393, 14.96], [6.153, 8.812, 22.214], [7.802, 2.89, 14.864], [9.779, 7.113, 19.541], [8.623, 5.357, 19.282], [4.736, 0.061, 21.732], [4.698, 7.146, 19.589], [1.936, 5.132, 18.363], [8.739, 0.061, 23.315], [7.596, 5.309, 23.742], [1.913, 1.749, 18.291], [10.037, 1.809, 23.684], [4.786, 5.31, 23.691], [2.014, 7.058, 21.924], [6.149, 1.812, 22.215], [8.612, 8.812, 19.892], [8.418, 3.241, 17.653], [3.488, 7.057, 23.316], [3.486, 3.558, 23.315], [9.771, 0.068, 19.61], [9.982, 7.057, 21.724], [4.786, 8.808, 23.688], [3.139, 3.483, 18.114], [2.343, 5.308, 23.737], [5.678, 2.948, 13.075], [5.923, 8.9, 20.017], [8.742, 7.059, 23.316], [7.596, 8.815, 23.742], [0.618, 3.568, 18.146], [4.512, 3.535, 19.614], [1.748, 1.985, 16.249], [4.735, 7.059, 21.731], [10.038, 5.306, 23.681], [4.735, 3.559, 21.733], [2.015, 3.56, 21.92], [10.038, 8.804, 23.684], [0.975, 7.696, 14.556], [0.626, 8.775, 20.105], [5.864, 5.222, 20.015], [5.9, 1.744, 20.085], [7.335, 8.871, 18.216], [0.959, 7.06, 18.168], [7.264, 7.062, 21.932], [7.176, 1.726, 18.446], [6.882, 5.158, 17.958], [3.376, 1.726, 19.812], [3.635, 4.767, 14.191], [2.364, 5.49, 16.373], [8.995, 7.688, 17.708], [1.766, 3.51, 14.964], [3.986, 3.817, 12.275], [6.321, 7.062, 18.365], [3.416, 5.496, 19.633], [8.524, 0.002, 11.772], [6.576, 8.654, 16.185], [10.355, 8.089, 12.81], [4.473, 9.192, 16.139], [10.31, 4.386, 15.43], [8.953, 7.559, 14.812], [10.324, 6.707, 16.032], [3.973, 5.819, 15.605], [6.892, 6.794, 14.761], [0.725, 10.454, 18.19], [8.128, 5.484, 16.319], [8.736, 3.822, 15.978], [5.874, 0.083, 18.001], [8.429, 0.138, 18.03], [5.536, 5.455, 16.367], [6.228, 9.476, 12.245], [3.074, 2.112, 13.703], [1.465, 3.846, 12.498], [0.588, 5.298, 20.064]]}, "structure_after_r2SCAN": {"cell_angstrom": [10.5, 10.5, 29.0], "elements": "Si O Si Si Si O O O O Si O O Si O O O O O Si O O Si O O Si Si O Si O Si O O O O Si O O Si O Si O O O Si Si O Si Si Si O Si O O O Si O O O O O O O O Si O O O O O Si O O Hf O Hf O O O O O O Hf O O O Hf Hf O Hf O O Hf Hf Hf O O Hf O Hf O O Hf Hf Hf O Hf O O O Hf O O Hf Hf Hf O O O O O O Hf O O Hf O O O O O O O O O O Hf O O Hf Hf O O O O Ce Ce O O O O Ce Ce O O Ce Al Ce O O Al O O O O O O O", "tags": "00001001110001000001110011011001110110111000011011000011100110111100100022121212221221212222211121112112212222112212212112211122222111111211111111111111111111111111111", "positions_angstrom": [[8.664, 9.329, 6.252], [10.185, 8.838, 6.191], [7.684, 6.596, 6.105], [7.259, 2.282, 8.53], [7.173, 3.42, 13.353], [2.057, 10.131, 6.173], [5.978, 1.662, 7.737], [2.539, 5.851, 11.417], [4.173, 7.939, 11.978], [2.799, 2.376, 9.079], [9.453, 3.037, 5.258], [3.985, 9.291, 7.648], [4.941, 5.082, 6.278], [0.936, 0.04, 9.969], [10.035, 4.465, 7.507], [1.264, 8.725, 8.236], [8.048, 9.364, 7.772], [1.68, 3.224, 8.304], [7.469, 8.053, 8.571], [3.851, 0.144, 12.259], [3.611, 7.293, 9.457], [2.802, 0.591, 13.404], [6.226, 5.941, 5.762], [8.746, 0.332, 5.641], [5.284, 4.404, 9.231], [3.078, 7.294, 10.972], [8.416, 2.32, 7.415], [8.601, 1.539, 11.225], [4.162, 3.185, 9.39], [5.539, 1.998, 6.191], [4.389, 0.881, 5.921], [-0.014, 6.097, 12.266], [9.985, 8.352, 10.396], [7.778, 1.479, 9.826], [3.386, 0.126, 6.962], [2.313, 2.067, 10.619], [0.581, 4.881, 9.99], [2.026, 5.938, 6.125], [8.05, 2.685, 12.185], [4.711, 9.455, 11.671], [6.761, 3.748, 9.015], [6.88, 1.986, 5.268], [7.811, 8.13, 5.503], [4.512, 8.522, 8.949], [0.859, 4.606, 8.421], [10.162, 1.948, 11.064], [1.05, 1.147, 11.118], [1.22, 8.806, 6.615], [1.02, 5.124, 11.551], [5.144, 5.071, 10.681], [9.922, 4.499, 5.878], [8.8, 5.603, 5.482], [1.813, 5.718, 7.726], [5.887, 7.891, 8.43], [7.617, 9.145, 11.563], [1.328, 0.484, 12.604], [3.773, 7.843, 17.518], [4.932, 5.23, 7.881], [3.539, 5.602, 5.659], [1.854, 8.357, 10.947], [3.035, 10.146, 14.671], [0.9, 5.006, 5.362], [4.685, 9.654, 10.076], [0.813, 8.945, 9.774], [7.488, 8.503, 10.112], [7.175, 5.058, 13.372], [4.967, 3.49, 5.967], [1.839, 7.519, 5.872], [8.094, 7.97, 12.53], [8.409, 1.913, 5.844], [7.998, 6.759, 7.719], [3.024, 1.074, 8.206], [6.239, 5.387, 21.959], [7.351, 3.637, 21.668], [4.64, 0.13, 19.372], [10.072, 0.135, 21.471], [8.67, 1.948, 19.636], [7.681, 1.888, 23.482], [0.704, 1.896, 19.752], [4.872, 1.884, 23.434], [10.071, 3.63, 21.467], [3.575, 0.134, 23.057], [5.995, 3.431, 17.892], [2.103, 0.134, 21.665], [7.352, 0.139, 21.669], [2.109, 8.933, 18.347], [0.987, 1.884, 21.948], [3.448, 8.903, 19.801], [0.989, 8.884, 21.95], [2.431, 8.885, 23.48], [2.43, 1.887, 23.474], [8.827, 3.634, 23.055], [0.989, 5.383, 21.949], [9.811, 3.675, 19.311], [3.322, 10.522, 17.691], [4.639, 7.482, 14.755], [6.24, 8.888, 21.957], [7.78, 2.924, 14.771], [9.876, 7.184, 19.308], [8.725, 5.436, 19.036], [4.823, 0.137, 21.474], [4.797, 7.22, 19.346], [2.034, 5.211, 18.156], [8.826, 0.137, 23.057], [7.683, 5.386, 23.485], [1.993, 1.818, 18.059], [10.125, 1.885, 23.427], [4.873, 5.386, 23.433], [2.101, 7.134, 21.667], [6.237, 1.888, 21.958], [8.7, 8.882, 19.654], [8.535, 3.316, 17.449], [3.575, 7.134, 23.059], [3.573, 3.634, 23.058], [9.858, 0.141, 19.368], [10.07, 7.133, 21.467], [4.873, 8.884, 23.43], [3.228, 3.556, 17.834], [2.43, 5.384, 23.479], [5.669, 2.922, 12.994], [6.012, 8.982, 19.759], [8.829, 7.135, 23.058], [7.683, 8.891, 23.484], [0.716, 3.667, 17.881], [4.603, 3.598, 19.353], [1.737, 1.966, 16.041], [4.822, 7.135, 21.474], [10.125, 5.383, 23.424], [4.822, 3.635, 21.475], [2.102, 3.636, 21.662], [10.125, 8.88, 23.426], [1.064, 7.71, 14.369], [0.716, 8.85, 19.85], [5.96, 5.292, 19.751], [5.99, 1.809, 19.821], [7.437, 8.942, 17.995], [1.063, 7.13, 17.931], [7.351, 7.138, 21.674], [7.28, 1.794, 18.199], [6.962, 5.234, 17.745], [3.467, 1.804, 19.557], [3.716, 4.822, 14.038], [2.433, 5.604, 16.164], [9.086, 7.739, 17.478], [1.845, 3.592, 14.878], [3.993, 3.819, 12.159], [6.424, 7.144, 18.133], [3.525, 5.559, 19.394], [8.572, -0.022, 11.756], [6.685, 8.723, 15.952], [10.313, 8.146, 12.72], [4.588, 9.288, 15.948], [10.356, 4.438, 15.216], [9.049, 7.675, 14.672], [10.41, 6.738, 15.844], [4.046, 5.924, 15.408], [6.972, 6.861, 14.547], [0.824, 10.525, 17.969], [8.187, 5.55, 16.09], [8.795, 3.891, 15.774], [5.968, 0.137, 17.744], [8.531, 0.204, 17.788], [5.588, 5.548, 16.185], [6.203, 9.622, 12.212], [3.081, 2.155, 13.63], [1.473, 3.888, 12.473], [0.684, 5.375, 19.814]]}, "run_times": ["melt and quench of 2 cells with the learned potential PET-MAD, 64 runs (167 atoms): 2,063 to 5,557 s each on 4 vCPUs (AMD EPYC, Intel Xeon).", "r²SCAN relaxation, 128 runs (167 atoms): 404 to 10,695 s each on 16 vCPUs (AMD EPYC, Intel Xeon).", "HSE06 single point, 3 runs (167 atoms): 471 to 1,102 s each on 16 vCPUs (AMD EPYC, Intel Xeon)."]}